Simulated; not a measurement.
{"formula": "Cs2RbH3", "space_group": "I4/mmm", "property": "Bader charges", "method": {"name": "r²SCAN+rVV10, with Bader's analysis of the density", "program": "our DFT code", "known_error": "In our tests on over 100 crystals, our DFT code's and VASP's mean charges of an element differed by 0.01 e in the median, and by about 0.3 e at most, in perchlorates, where our DFT code's match a calculation with all the electrons."}, "notes": ["A Bader charge is not an oxidation state: in a salt it's usually smaller, and in an alloy it also counts how the atoms share the space.", "Our own script averages the atoms' charges, and gives any maximum of the density on a bond between two like atoms of a non-metal or metalloid to those atoms.", "The remaining notes are on the crystal's structure and ground state.", "The gap in r²SCAN+rVV10 is typically 20 to 30% too narrow, by our tests."], "values": {"mean_charges_e": {"Cs": 0.75, "Rb": 0.78, "H": -0.76}, "mean_basin_volumes_Å3": {"Cs": 41.6, "Rb": 33.0, "H": 20.3}}, "structure": {"cell": {"a": 4.375, "c": 18.516}, "sites": [["Cs", "4e", 0, 0, 0.3326], ["Rb", "2a", 0, 0, 0], ["H", "2b", 0, 0, 0.5], ["H", "4e", 0, 0, 0.1604]], "relaxed_in": "r²SCAN+rVV10", "starting_structure": "a calculated one, made by putting other elements into a structure from the Materials Project or the Crystallography Open Database and relaxing it with the learned potential PET-OMat"}, "ground_state": {"method": "r²SCAN+rVV10", "program": "our DFT code", "energy_above_hull_meV_per_atom": 11, "magnetic_order": "none"}, "run_times": {"this_property": ["Our DFT code, r²SCAN+rVV10 single point with Bader charges (6 atoms, 243 k-points): 11 s on 4 vCPUs (Intel Xeon)."]}}